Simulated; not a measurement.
{"material": "amorphous SiO₂/largely crystalline HfO₂ with an oxide layer of 75% B and 25% Tm", "family": "dipole layers between amorphous silica and largely crystalline hafnia", "design": {"dopant": "Tm", "codopant": "B", "share": 75}, "added_cations_1e14_per_cm2": {"B": 5.44, "Tm": 1.81}, "method": "Learned potentials made this structure. NEP89 quenched the two films, and PET-MAD relaxed them, and then, with every mass set to 25 u, melted the middle of the stack at 5000 K, held it at 3200 K for 4.5 ps, cooled it to 1400 K in 9 ps and then to 100 K, and relaxed it. r²SCAN in our DFT code at 500 eV (PAW, Γ point, dipole correction) then relaxed it for up to 12 steps, towards 0.12 eV/Å. Atoms tagged 0 stayed where the potentials put them, and those tagged 2 moved as one body. The undoped stacks' and crystalline oxides' values were calculated beforehand in our DFT code, with the same PAW files. A threshold shift is the vacuum step of a blank, which is the same stack with a layer of HfO₂, less this stack's. The learned potential is poor for open 4f shells, so it melted Lu in place of Tm, and only the DFT relaxation tells the two apart. There Tm is trivalent, with its 4f electrons held in the core, so their levels are left out of the gap.", "check_against_measurements": "This method missed its check: for six elements, differences between mean shifts were 0.32 V off, where 0.25 was allowed and predicting no change gives 0.44. That supports a large change's direction, and not its size. The other quantities are unchecked. No measured shift was compared for B. No measured shift was compared for Tm.", "limits": "There is no silicon channel, gate metal or fixed charge, and the layer was put at the interface by hand. The potentials have no explicit long-range electrostatics. PET-MAD's energies favour large dipoles more than r²SCAN's do, so it probably exaggerates differences between layers. The slab's free faces can set its gap. The melt's height is fixed by an assumed volume for each oxide, which the added thickness mostly repeats.", "note": "This is one small glass. Its step scatters from glass to glass by 0.6 to 1.2 V, depending on the layer, so only the mean of many is a prediction. A state's shares are as our DFT code divides it among the atoms, and another division would give other shares.", "caution": "Some of these results are doubtful; see the notes after them.", "zero_of_the_shifts": "The blank only adds HfO₂ to HfO₂, which should shift nothing, yet its vacuum step lies 0.26 ± 0.05 V from that of the stack with no layer, for an unknown cause. So the zero of these shifts is unsure by about that much, and those from the blank were mostly more negative than the measured ones. This layer's mean shift is negative from the blank and positive from the stack with no layer, so the calculation doesn't show which way it moves a threshold.", "threshold_shift_of_all_cells_V": {"mean": -0.228, "standard_error": 0.086, "cells": 127, "mean_from_the_stack_with_no_layer": 0.036}, "r2SCAN": {"vacuum_step_hafnia_less_silica_eV": -0.303, "slab_gap_eV": 4.296, "highest_filled_state_shares": {"O": 0.96, "Si": 0.0, "Hf": 0.04, "B": 0.0, "Tm": 0.0}, "lowest_empty_state_shares": {"O": 0.41, "Si": 0.0, "Hf": 0.57, "B": 0.01, "Tm": 0.01}, "threshold_shift_V": -0.665, "largest_force_left_eV_per_angstrom": 0.085, "dopants": {"B": {"effective_coordination_number": 2.93, "oxygen_bond_angstrom": 1.374, "share_of_its_oxygens_on_Si": 0.44, "share_of_its_oxygens_on_Hf": 0.5}, "Tm": {"effective_coordination_number": 4.41, "oxygen_bond_angstrom": 2.154, "share_of_its_oxygens_on_Si": 0.22, "share_of_its_oxygens_on_Hf": 0.67}}, "Si_O_Si_bridges": 42, "oxygens_on_one_Si": 12, "O_O_bonds": 0}, "structure_from_the_learned_potentials": {"cell_angstrom": [10.5, 10.5, 29.0], "elements": "O O O Si O O Si O O Si Si Si O O Si Si O Si O Si O Si Si Si O O Si O Si O O O Si Si O O Si O O Si O O Si O O O O O O O O O O Si O Si Si O O Si O O O O O O O O Si O O O O Hf Hf O O O O O O O O Hf Hf O O Hf O O O Hf O O O O Hf Hf O O O O Hf O Hf O O O Hf O Hf Hf O O O O O Hf Hf Hf O O O Hf Hf O O Hf O Hf O O O Hf O Hf O O O O Hf O Hf O O O O O O B B O B O O O B O B B O Tm O Tm", "tags": "01101111001111000100001000001101110101111011110100001100111001111000101021211221222121121211111111222211122221221211122112212211122222112112221111111111111111111111", "positions_angstrom": [[9.99, 1.163, 5.421], [6.896, 1.242, 10.948], [4.696, 9.739, 15.941], [6.334, 0.602, 7.211], [10.249, 8.344, 9.39], [7.396, 5.339, 12.45], [3.349, 3.882, 16.502], [0.205, 9.099, 11.862], [8.33, 4.993, 7.914], [7.31, 4.896, 9.178], [0.012, 1.69, 9.288], [4.423, 8.802, 9.878], [0.393, 1.144, 12.568], [0.287, 2.903, 10.323], [10.016, 8.405, 7.802], [2.273, 7.023, 7.031], [2.165, 5.665, 6.133], [7.453, 6.664, 11.522], [5.89, 4.426, 8.497], [10.462, 2.546, 6.21], [2.137, 4.033, 8.202], [7.879, 7.685, 5.988], [3.766, 3.274, 11.044], [8.198, 4.75, 6.297], [9.816, 9.944, 7.301], [5.176, 10.099, 6.659], [4.969, 8.501, 6.881], [7.59, 0.715, 6.192], [6.297, 2.35, 11.912], [6.94, 6.224, 10.032], [8.616, 7.689, 7.425], [5.381, 1.729, 13.073], [10.001, 4.269, 10.59], [9.592, 8.553, 10.852], [2.608, 6.528, 8.556], [8.406, 4.102, 10.122], [9.007, 10.452, 5.976], [3.379, 1.959, 10.156], [5.411, 3.423, 11.068], [7.752, 0.313, 9.97], [2.513, 10.427, 11.726], [3.49, 7.952, 6.436], [1.124, 10.248, 12.569], [8.987, 7.151, 11.41], [9.068, 1.142, 9.627], [4.637, 8.713, 13.71], [8.546, 9.016, 5.224], [9.603, 4.332, 12.203], [6.987, 0.029, 8.576], [0.841, 7.789, 7.08], [8.214, 6.169, 5.454], [1.482, 3.083, 5.849], [4.03, 7.702, 11.085], [5.083, 8.434, 12.171], [6.249, 7.796, 6.143], [5.566, 3.624, 7.098], [2.081, 5.181, 9.35], [6.481, 7.652, 12.296], [1.167, 0.616, 9.525], [2.477, 4.132, 6.617], [10.492, 2.224, 7.793], [7.657, 3.03, 12.591], [5.366, 9.597, 11.008], [3.349, 9.883, 9.348], [3.068, 4.636, 10.52], [5.664, 2.043, 7.411], [4.088, 3.887, 6.47], [4.992, 8.235, 8.47], [2.616, 0.525, 10.221], [6.736, 4.058, 6.05], [0.543, 5.372, 9.975], [9.41, 3.754, 5.867], [3.58, 0.39, 21.762], [6.446, 3.98, 19.671], [2.168, 5.647, 22.247], [3.43, 1.331, 14.303], [7.864, 9.074, 20.064], [8.788, 2.148, 23.727], [8.79, 9.144, 23.728], [2.26, 5.657, 20.12], [1.052, 0.398, 21.962], [6.304, 3.899, 21.962], [0.73, 9.148, 23.774], [6.263, 8.98, 17.409], [10.084, 0.397, 23.354], [1.006, 9.752, 16.353], [4.907, 2.703, 19.47], [2.168, 9.147, 22.247], [10.196, 7.928, 18.331], [8.789, 5.649, 23.729], [10.411, 3.441, 14.92], [3.248, 3.862, 19.648], [6.318, 0.21, 18.51], [8.271, 9.491, 16.877], [7.364, 5.703, 20.196], [10.014, 5.72, 19.597], [6.565, 5.55, 16.283], [0.906, 5.994, 18.279], [8.832, 7.392, 21.77], [3.538, 9.145, 23.72], [8.832, 0.393, 21.771], [0.73, 2.148, 23.775], [3.692, 7.217, 19.639], [10.079, 0.192, 18.657], [9.166, 7.429, 16.279], [6.304, 0.4, 21.962], [3.579, 3.894, 21.764], [1.051, 3.897, 21.959], [4.832, 7.397, 23.349], [7.457, 7.072, 17.726], [7.42, 9.148, 22.255], [2.166, 2.148, 22.247], [7.928, 6.396, 15.195], [5.978, 2.148, 23.775], [8.397, 2.078, 17.278], [7.427, 3.701, 15.643], [7.499, 2.223, 20.137], [4.831, 0.396, 23.348], [10.084, 3.897, 23.353], [2.908, 0.709, 16.083], [2.448, 2.104, 20.122], [1.053, 7.396, 21.961], [6.305, 7.399, 21.964], [1.241, 9.358, 18.529], [4.832, 3.897, 23.348], [5.978, 5.647, 23.776], [10.357, 5.912, 16.66], [9.597, 0.626, 16.51], [4.787, 5.356, 19.488], [7.418, 2.148, 22.254], [3.537, 2.145, 23.718], [3.539, 5.648, 23.719], [0.732, 5.646, 23.774], [10.084, 7.396, 23.353], [2.389, 9.047, 20.155], [8.643, 7.135, 19.604], [3.581, 7.393, 21.762], [5.058, 8.373, 18.864], [2.84, 0.029, 18.023], [8.829, 3.896, 21.771], [7.419, 5.648, 22.256], [5.978, 9.15, 23.775], [8.151, 0.452, 19.404], [1.074, 1.773, 16.092], [2.298, 7.502, 18.139], [3.358, 2.932, 12.574], [10.293, 8.317, 14.89], [4.643, 4.804, 16.216], [1.56, 9.735, 14.083], [8.203, 4.294, 12.361], [0.766, 9.193, 15.069], [2.209, 3.811, 15.348], [7.716, 3.214, 16.858], [8.254, 9.469, 10.7], [7.216, 4.139, 17.84], [2.459, 4.458, 17.82], [4.96, 8.666, 15.08], [9.012, 0.67, 14.732], [4.036, 1.994, 13.334], [1.052, 3.054, 15.45], [5.618, 7.654, 15.75], [9.522, 2.245, 13.561], [3.73, 2.336, 16.897], [4.124, 0.671, 19.591]]}, "structure_after_r2SCAN": {"cell_angstrom": [10.5, 10.5, 29.0], "elements": "O O O Si O O Si O O Si Si Si O O Si Si O Si O Si O Si Si Si O O Si O Si O O O Si Si O O Si O O Si O O Si O O O O O O O O O O Si O Si Si O O Si O O O O O O O O Si O O O O Hf Hf O O O O O O O O Hf Hf O O Hf O O O Hf O O O O Hf Hf O O O O Hf O Hf O O O Hf O Hf Hf O O O O O Hf Hf Hf O O O Hf Hf O O Hf O Hf O O O Hf O Hf O O O O Hf O Hf O O O O O O B B O B O O O B O B B O Tm O Tm", "tags": "01101111001111000100001000001101110101111011110100001100111001111000101021211221222121121211111111222211122221221211122112212211122222112112221111111111111111111111", "positions_angstrom": [[9.99, 1.163, 5.421], [6.883, 1.23, 10.943], [4.662, 9.619, 15.924], [6.334, 0.602, 7.211], [10.242, 8.315, 9.383], [7.385, 5.319, 12.43], [3.3, 3.764, 16.432], [0.23, 9.028, 11.839], [8.33, 4.993, 7.914], [7.31, 4.896, 9.178], [0.004, 1.687, 9.289], [4.412, 8.797, 9.874], [0.313, 1.078, 12.498], [0.292, 2.902, 10.313], [10.016, 8.405, 7.802], [2.273, 7.023, 7.031], [2.165, 5.665, 6.133], [7.447, 6.649, 11.519], [5.89, 4.426, 8.497], [10.462, 2.546, 6.21], [2.137, 4.033, 8.202], [7.879, 7.685, 5.988], [3.728, 3.252, 11.044], [8.198, 4.75, 6.297], [9.816, 9.944, 7.301], [5.176, 10.099, 6.659], [4.969, 8.501, 6.881], [7.59, 0.715, 6.192], [6.248, 2.323, 11.901], [6.943, 6.226, 10.022], [8.616, 7.689, 7.425], [5.332, 1.68, 13.045], [9.994, 4.254, 10.607], [9.591, 8.526, 10.847], [2.608, 6.528, 8.556], [8.403, 4.098, 10.118], [9.007, 10.452, 5.976], [3.344, 1.947, 10.138], [5.372, 3.398, 11.055], [7.752, 0.31, 9.97], [2.493, 10.416, 11.718], [3.49, 7.952, 6.436], [1.098, 10.209, 12.55], [8.981, 7.131, 11.406], [9.047, 1.164, 9.61], [4.601, 8.654, 13.682], [8.546, 9.016, 5.224], [9.573, 4.273, 12.213], [6.987, 0.029, 8.576], [0.841, 7.789, 7.08], [8.214, 6.169, 5.454], [1.482, 3.083, 5.849], [4.018, 7.685, 11.059], [5.068, 8.403, 12.154], [6.249, 7.796, 6.143], [5.566, 3.624, 7.098], [2.069, 5.18, 9.354], [6.474, 7.639, 12.282], [1.141, 0.592, 9.513], [2.477, 4.132, 6.617], [10.492, 2.224, 7.793], [7.591, 3.015, 12.586], [5.361, 9.582, 11.003], [3.338, 9.875, 9.34], [3.05, 4.624, 10.521], [5.664, 2.043, 7.411], [4.088, 3.887, 6.47], [4.992, 8.235, 8.47], [2.59, 0.509, 10.213], [6.736, 4.058, 6.05], [0.534, 5.363, 9.985], [9.41, 3.754, 5.867], [3.536, 0.189, 21.705], [6.408, 3.773, 19.609], [2.123, 5.446, 22.19], [3.372, 1.24, 14.258], [7.806, 8.867, 20.01], [8.744, 1.947, 23.67], [8.746, 8.943, 23.671], [2.208, 5.467, 20.059], [1.008, 0.196, 21.905], [6.259, 3.697, 21.905], [0.686, 8.947, 23.717], [6.226, 8.827, 17.381], [10.04, 0.195, 23.297], [0.972, 9.614, 16.314], [4.862, 2.51, 19.42], [2.124, 8.945, 22.19], [10.158, 7.751, 18.282], [8.745, 5.447, 23.672], [10.326, 3.267, 14.94], [3.202, 3.663, 19.591], [6.252, 0.026, 18.506], [8.222, 9.377, 16.884], [7.311, 5.508, 20.131], [9.958, 5.521, 19.514], [6.514, 5.434, 16.212], [0.862, 5.83, 18.219], [8.787, 7.19, 21.713], [3.494, 8.943, 23.663], [8.788, 0.191, 21.714], [0.686, 1.946, 23.718], [3.646, 7.014, 19.59], [10.043, 0.024, 18.622], [9.15, 7.271, 16.235], [6.26, 0.198, 21.905], [3.534, 3.693, 21.707], [1.006, 3.696, 21.902], [4.787, 7.196, 23.292], [7.424, 6.908, 17.659], [7.376, 8.947, 22.198], [2.122, 1.947, 22.19], [7.9, 6.259, 15.14], [5.934, 1.946, 23.718], [8.327, 1.951, 17.168], [7.35, 3.57, 15.547], [7.46, 2.025, 20.073], [4.787, 0.195, 23.29], [10.04, 3.695, 23.296], [2.868, 0.581, 16.047], [2.408, 1.91, 20.058], [1.009, 7.195, 21.904], [6.261, 7.197, 21.907], [1.225, 9.185, 18.47], [4.787, 3.695, 23.291], [5.934, 5.445, 23.719], [10.35, 5.77, 16.57], [9.563, 0.504, 16.511], [4.739, 5.165, 19.437], [7.374, 1.947, 22.197], [3.492, 1.944, 23.66], [3.494, 5.447, 23.662], [0.687, 5.444, 23.717], [10.04, 7.195, 23.296], [2.358, 8.882, 20.095], [8.591, 6.928, 19.554], [3.536, 7.191, 21.705], [5.011, 8.165, 18.803], [2.808, -0.128, 17.964], [8.785, 3.694, 21.714], [7.375, 5.446, 22.199], [5.934, 8.948, 23.718], [8.114, 0.24, 19.381], [1.047, 1.654, 16.12], [2.262, 7.335, 18.09], [3.317, 2.894, 12.566], [10.265, 8.188, 14.844], [4.58, 4.698, 16.124], [1.507, 9.684, 14.06], [8.175, 4.262, 12.363], [0.711, 9.093, 15.026], [2.133, 3.686, 15.305], [7.64, 3.079, 16.765], [8.278, 9.478, 10.701], [7.131, 3.985, 17.753], [2.429, 4.319, 17.757], [4.932, 8.568, 15.046], [9.07, 0.453, 14.7], [3.982, 1.93, 13.313], [0.995, 2.912, 15.453], [5.581, 7.532, 15.684], [9.41, 2.11, 13.563], [3.699, 2.221, 16.819], [4.093, 0.462, 19.561]]}, "notes_on_the_results": {"known_limit": "Where our DFT code holds a lanthanide's 4f shell in the core, it uses pslibrary's PAW files with an added f projector. That projector was set by agreement with VASP, so a repeat in VASP isn't wholly independent. "}, "run_times": ["melt and quench of 2 cells with the learned potential PET-MAD, 64 runs (164 atoms): 2,099 to 4,952 s each on 4 vCPUs (AMD EPYC, Intel Xeon).", "r²SCAN relaxation in our DFT code, 128 runs (164 atoms): 104 to 811 s each on 16 vCPUs (AMD EPYC, Intel Xeon).", "HSE06 single point in our DFT code, 4 runs (164 atoms): 453 to 1,046 s each on 16 vCPUs (AMD EPYC, Intel Xeon)."]}